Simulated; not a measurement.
{"formula": "GaAl7N8", "space_group": "Cm", "property": "orbital make-up of the electronic states", "method": {"name": "r²SCAN, with Löwdin's projections of the states", "program": "our DFT code", "known_error": "In our tests on 61 crystals, our DFT code and VASP agreed within 0.05 eV on a centre and 1 point on a share nine times in ten, but another choice of orbitals often changes a share by 10 to 60% of itself, and typically moves a centre by 0.1 eV, or by 0.3 for an early metal's d and 0.7 for a metal's p."}, "notes": ["Our DFT code projects the states on free atoms' orbitals, made orthogonal by Löwdin's method, and our own script averages over energy, so counts and shares are approximate.", "A shell's centre is the mean energy of the middle 80% of its filled states, over all its element's atoms, and its marks are the means around their 10% and 90% points. Its count includes its share of the bonds, so a formally empty shell has one too.", "What a shell has below the lowest energy that is counted, as in the 2s bands of N, O and F, is left out, so its count can be short.", "Energies are from the valence-band top, and states are counted down to −12 eV, or −17 for Ga 4s. A shell may have gaps between its marks, so its centre is a mean and needn't be a level. Weight in a distant band can pull a mark far out, and the centre too.", "The shares of the highest filled and the lowest empty state are means over any states that are degenerate with them. Those within 0.3 eV can differ, since a flatter band nearby can outweigh that state.", "The remaining notes are on the crystal's structure and ground state.", "The gap in r²SCAN is typically 20 to 30% too narrow, by our tests."], "caution": "Some of these results are doubtful; see the notes after them.", "structure": {"cell": {"a": 10.018, "b": 6.231, "c": 7.364, "beta": 132.88}, "sites": [["Ga", "2a", 0, 0, 0], ["Al", "2a", 0.0854, 0, 0.6667], ["Al", "2a", 0.5012, 0, 0.0005], ["Al", "2a", 0.5827, 0, 0.666], ["Al", "4b", 0.2511, 0.2502, 0.5007], ["Al", "4b", 0.3348, 0.2494, 0.1681], ["N", "2a", 0.3109, 0, 0.0007], ["N", "2a", 0.3929, 0, 0.6667], ["N", "2a", 0.8053, 0, 1], ["N", "2a", 0.8928, 0, 0.6602], ["N", "4b", 0.0613, 0.2506, 0.5007], ["N", "4b", 0.1471, 0.2547, 0.1709]], "relaxed_in": "r²SCAN", "starting_structure": "an ordered model of a disordered alloy, made by putting other elements into a structure from the Materials Project or the Crystallography Open Database and relaxing it with the learned potential PET-OMat"}, "values": {"filled_shells": {"Ga 4s": {"electrons_per_atom": 0.7, "centre_eV": -6.9, "lower_mark_eV": -14.9, "upper_mark_eV": -2.9}, "Ga 4p": {"electrons_per_atom": 1.0, "centre_eV": -2.88, "lower_mark_eV": -5.2, "upper_mark_eV": -0.8}, "Al 3p": {"electrons_per_atom": 0.8, "centre_eV": -3.02, "lower_mark_eV": -5.3, "upper_mark_eV": -1.1}, "N 2p": {"electrons_per_atom": 4.6, "centre_eV": -2.36, "lower_mark_eV": -5.0, "upper_mark_eV": -0.7}}, "shares_within_0.3_eV_of_the_valence_band_top_percent": {"N 2p": 94, "Al 3p": 2, "Ga 4p": 1, "the rest": 3}, "shares_within_0.3_eV_of_the_conduction_band_bottom_percent": {"Ga 4s": 12, "N 2p": 5, "Al 3p": 5, "Ga 4p": 1, "the rest": 77}, "shares_of_the_highest_filled_state_percent": {"N 2p": 95, "Ga 4p": 1, "Al 3p": 1, "the rest": 3}, "shares_of_the_lowest_empty_state_percent": {"Ga 4s": 13, "N 2p": 2, "Al 3p": 1, "the rest": 84}}, "ground_state": {"method": "r²SCAN", "program": "our DFT code", "energy_above_hull_meV_per_atom": 3, "magnetic_order": "none"}, "notes_on_the_results": {"notes": ["The rest of the states lies in shells that aren't named, such as most elements' outer s, or in no orbital, as between the atoms. At the conduction-band bottom it is so large that the named shells are a poor description."]}, "run_times": {"this_property": ["Our DFT code, r²SCAN single point with density of states (16 atoms, 6×6×6 k-mesh, 12×12×12 k-mesh for the density of states): 41 s on 16 vCPUs (AMD EPYC)."]}}